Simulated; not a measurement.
{"formula": "CdP2", "space_group": "Pna2_1", "property": "surface energy and band edges", "of": {"face": "(0 1 0)", "terminations": ["P, with P at 0.64 Å beneath it as cut", "Cd, with P at 0.68 Å beneath it as cut"]}, "method": {"name": "r²SCAN on a slab, with HSE06 for the band edges that are marked so", "program": "dft", "known_error": "We haven't tested such a face's values against measurement."}, "notes": ["The surface stress is rough: in our test on one face of a metal, it went from 0.8 to 1.9 N/m with the mesh and the thickness.", "The cut breaks 7.7 Cd–P (2.55 to 2.62 Å) and 3.9 P–P (2.17 to 2.21 Å) bonds per nm², for the two new faces together.", "The slab's two sides differ, so its energy and stress are their means, and any pair of numbers is in the order of the terminations.", "The slab is bare and stoichiometric. A learned potential (PET-OMat) chose its cut and starting positions, from which r²SCAN relaxed it, with its middle held. A reconstruction may have been missed.", "The remaining notes are on the crystal's structure and ground state.", "The gap in r²SCAN is typically 20 to 30% too narrow, by our tests."], "caution": "Some of these results are doubtful; see the notes after them.", "structure": {"cell": {"a": 9.932, "b": 5.434, "c": 5.202}, "sites": [["Cd", "4a", 0.1521, 0.101, 0], ["P", "4a", 0.0065, 0.7259, 0.1488], ["P", "4a", 0.1201, 0.441, 0.3456]], "relaxed_in": "r²SCAN", "starting_structure": "a measured one from the Crystallography Open Database", "slab": {"atoms": 36, "thickness_A": 16.3, "surface_cell": {"a": 5.2, "b": 9.93, "gamma": 90.0}}}, "values": {"mean_surface_energy_J_per_m2": 0.82, "ionisation_energy_eV": null, "electron_affinity_eV": null, "mean_tensile_surface_stress_averaged_over_directions_N_per_m": 0.8, "outer_atoms_move_out_from_slab_middle_A": [{"P": -0.2}, {"Cd": -0.74}]}, "ground_state": {"method": "r²SCAN", "program": "dft", "energy_above_hull_meV_per_atom": 0, "magnetic_order": "none"}, "notes_on_the_results": {"notes": ["Once relaxed, the slab seems to have an electric field inside, which tilts its levels from one face to the other. So its levels are unreliable, and aren't given as values.", "Relaxing forms new P–P bonds of 2.20 Å in place of severed ones.", "The slab has no gap, because its faces have states of their own or charge passes between them. Moments or a larger reconstruction could open a gap and lower the energy.", "Another cut of this face gives 0.87 J/m²."]}, "run_times": {"this_property": ["The learned potential PET-OMat, screening and relaxations of candidate slabs, 3 runs (at most 128 atoms): from 90 s (1 face) to 3.1 min (12 faces) on 16 vCPUs (AMD EPYC), summing to 6.5 min.", "r²SCAN relaxation in a fixed cell, 9 runs (cell with vacuum): from 49 s (24 atoms, 12 k-points, 3 steps) to 16 min (72 atoms, 9 k-points, 7 steps) on 16 vCPUs, summing to 42 min.", "r²SCAN single point, 7 runs: from 6 s (12 atoms, 48 k-points) to 48 s (36 atoms, 6 k-points, cell with vacuum) on 4 vCPUs (AMD EPYC), summing to 2.4 min.", "r²SCAN single point, 12 runs: from 18 s (36 atoms, 16 k-points, cell with vacuum) to 4.1 min (36 atoms, 66 k-points, cell with vacuum) on 16 vCPUs (AMD EPYC), summing to 17 min.", "r²SCAN single point with band energies, 3 runs (cell with vacuum): from 2.5 min (36 atoms, 16 k-points, bands at 38 k-points) to 15 min (72 atoms, 9 k-points, bands at 14 k-points) on 16 vCPUs, summing to 22 min.", "r²SCAN single point with band energies, 2 runs (12 atoms, bands at 1 k-point): 6 s (32 k-points) and 8 s (54 k-points) on 4 vCPUs (AMD EPYC).", "HSE06 single point with band energies (12 atoms, 54 k-points, bands at 8 k-points): 2.4 min on 16 vCPUs (Intel Xeon).", "HSE06 single point, 4 runs (cell with vacuum): from 2.1 min (24 atoms, 9 k-points) to 19 min (24 atoms, 12 k-points) on 16 vCPUs (AMD EPYC), summing to 42 min.", "Together these used 35 vCPU-hours.", "These runs were for 4 cuts of its faces together."]}}